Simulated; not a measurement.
{"formula": "Fe4Al", "space_group": "I4/m", "property": "shifts of the vibrations at Γ with pressure", "method": {"name": "harmonic modes at Γ, from force constants by displacements in r²SCAN, in cells with 2% less and more volume, with the shape and atoms relaxed, in the same magnetic order", "program": "The DFT code, with our own scripts for the modes and their slopes", "known_error": "In our only test on a metal, Sb, the slope was nearly twice the measured one, while in 14 insulators without moments, half of 62 measured slopes, all under 10 cm⁻¹ per GPa, were met within 0.4."}, "notes": ["A Grüneisen parameter is −d ln ν/d ln V, and a slope is that times the frequency over the bulk modulus, both at zero pressure and 0 K.", "In our tests on 20 non-magnetic metals in r²SCAN, 1.5 times the k-points along each axis changed the highest line's Grüneisen parameter by 3% or less in 18, and by 10 and 14% in the other two.", "In our tests, two codes' Grüneisen parameters differed by up to 0.15 for lines above 170 cm⁻¹, and mostly by up to 0.4 for those from 90 to 150, and none under 90 was compared.", "The k-points can move a metal's low modes far: in our tests a denser mesh raised one by half in one metal, and made a large imaginary one real in another.", "Wavevectors q are in the reciprocal axes of the conventional cell.", "The remaining notes are on the crystal's structure and ground state.", "r²SCAN puts the magnetic metals Cr, Fe and Co too low in energy beside many of their compounds, so one that has been made can seem unstable, most of all where that element is among its competing phases.", "r²SCAN can give a metal moments that are too large, or that the real one lacks, and can choose the wrong order."], "caution": "Some of these results are doubtful; see the notes after them.", "values": {"highest_mode_slope_cm-1_per_GPa": 3.5, "highest_mode_gruneisen_parameter": 1.48, "least_gruneisen_parameter_of_modes_from_50_cm-1": 1.48, "modes": [{"frequency_cm-1": 186, "symmetry": "Ag", "allowed_in": "Raman", "gruneisen_parameter": 1.71, "slope_cm-1_per_GPa": 2.1, "kinetic_energy_and_motion": "Fe 100%"}, {"frequency_cm-1": 190, "symmetry": "Bg", "allowed_in": "Raman", "gruneisen_parameter": 1.88, "slope_cm-1_per_GPa": 2.4, "kinetic_energy_and_motion": "Fe 100%"}, {"frequency_cm-1": 211, "symmetry": "Eu", "allowed_in": "infrared", "gruneisen_parameter": 1.67, "slope_cm-1_per_GPa": 2.3, "kinetic_energy_and_motion": "Fe 83%, Al 17%"}, {"frequency_cm-1": 225, "symmetry": "Eg", "allowed_in": "Raman", "gruneisen_parameter": 2.19, "slope_cm-1_per_GPa": 3.3, "kinetic_energy_and_motion": "Fe 100%"}, {"frequency_cm-1": 239, "symmetry": "Bu", "allowed_in": "neither Raman nor infrared", "gruneisen_parameter": 2.56, "slope_cm-1_per_GPa": 4.1, "kinetic_energy_and_motion": "Fe 100%"}, {"frequency_cm-1": 274, "symmetry": "Ag", "allowed_in": "Raman", "gruneisen_parameter": 1.83, "slope_cm-1_per_GPa": 3.3, "kinetic_energy_and_motion": "Fe 100%"}, {"frequency_cm-1": 276, "symmetry": "Bg", "allowed_in": "Raman", "gruneisen_parameter": 1.67, "slope_cm-1_per_GPa": 3.1, "kinetic_energy_and_motion": "Fe 100%"}, {"frequency_cm-1": 319, "symmetry": "Au", "allowed_in": "infrared", "gruneisen_parameter": 1.75, "slope_cm-1_per_GPa": 3.7, "kinetic_energy_and_motion": "Al 89%"}, {"frequency_cm-1": 357, "symmetry": "Eu", "allowed_in": "infrared", "gruneisen_parameter": 1.48, "slope_cm-1_per_GPa": 3.5, "kinetic_energy_and_motion": "Al 73%, Fe 27%"}], "bulk_modulus_GPa": 151, "percent_change_of_axes_for_1_percent_of_volume": {"a": 0.33, "c": 0.35}}, "structure": {"cell": {"a": 5.556, "c": 3.943}, "sites": [["Fe", "8h", 0.2021, 0.4046, 0], ["Al", "2a", 0, 0, 0]], "relaxed_in": "r²SCAN", "starting_structure": "a calculated one from the Alexandria database"}, "ground_state": {"method": "r²SCAN", "program": "dft", "energy_above_hull_meV_per_atom": 68, "magnetic_order": "ferromagnetic"}, "notes_on_the_results": {"notes": ["If it's really a metal, free electrons largely hide the infrared lines.", "Its harmonic spectrum, by frozen waves, has a mode of 64i cm⁻¹ at q = (2/3, 1/3, 0), so the crystal may distort at 0 K, and all of this is for the undistorted structure. r²SCAN can invent an imaginary mode in a magnetic metal: in our test it gave a stable ferromagnet (hcp Co) a large one, in two programs.", "The remaining notes are on the crystal's structure and ground state.", "Learned potentials relaxed some other structures of this formula and put them higher, and DFT didn't calculate them, so one may still be lower."]}, "run_times": {"this_property": ["r²SCAN relaxation in a fixed cell, 7 runs (5 atoms, 2,048 k-points, spin-polarised): from 8 s (1 step) to 14 s (3 steps) on 16 vCPUs (AMD EPYC), summing to 75 s.", "r²SCAN finite-difference Γ-point phonons with their ground state, 3 runs (5 atoms, 2,048 k-points, spin-polarised): 2.6 to 5.6 min each on 16 vCPUs, summing to 11 min.", "Together these used 3.2 vCPU-hours."]}}